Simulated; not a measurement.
{"formula": "CuFe2O4", "space_group": "Imma", "property": "the electronic and static permittivities, Born charges and optical vibrations at Γ", "method": {"name": "the dielectric response, starting from the crystal as relaxed in HSE06+D3", "program": "our DFT code", "run_in": "HSE06+D3", "as_run": ["Our DFT code calculated the response to a field and the vibrations at Γ by perturbation theory in HSE06+D3, for the relaxed crystal, in its magnetic order. The force constants come from a coarser k-mesh than usual, on which soft polar vibrations come out too soft."], "by_quantity": ["birefringence: HSE06+D3, of the electrons alone, at long wavelengths; in size", "refractive index: HSE06+D3, of the electrons alone, at long wavelengths"], "in_general": "Perturbation theory gives the electronic permittivity and, except in most magnets, the Born charges. Where it can't take the ground state's functional, another stands in. Harmonic vibrations give the ions' part. Against measurements, r²SCAN's electronic permittivity was typically 5% off (HSE06's 2%), at worst 31% high or 66% low, and the top frequency 3%. Across 120 crystals, r²SCAN's static permittivity was typically 4% off below 20, and 21% above. Our DFT code gives the electrons' response and force constants. A repeat uses VASP. Our own scripts take slopes where runs give only forces or Berry phases, impose symmetry and sum rules, find the modes, and apply Gonze and Lee's formulas.", "caveats": ["CuFe₂O₄ is a mostly inverse spinel, cubic when quenched and tetragonal when cooled slowly, with Cu and Fe mixed on the octahedral sites. This is an ordered model of the wholly inverse one, in Imma."]}, "notes": ["Our DFT code calculated the response to a field and the vibrations at Γ by perturbation theory in HSE06+D3, for the relaxed crystal, in its magnetic order. The force constants come from a coarser k-mesh than usual, on which soft polar vibrations come out too soft."], "caution": "Some of these results are doubtful; see the notes after them.", "structure": {"cell": {"a": 5.774, "b": 5.73, "c": 8.749}, "sites": [["Cu", "4a", 0, 0, 0], ["Fe", "4c", 0.25, 0.25, 0.25], ["Fe", "4e", 0, 0.25, 0.6104], ["O", "8h", 0, 0.0135, 0.2657], ["O", "8i", 0.2324, 0.25, 0.0151]], "relaxed_in": "HSE06+D3", "starting_structure": "a guess, made by putting its elements into the structure of NiFe2O4 from the Materials Project"}, "values": {"electronic_permittivity": 5.47, "static_permittivity": 14.9, "refractive_index": 2.339, "birefringence": 0.157, "lowest_optical_vibration_at_Γ_in_cm⁻¹": 113, "highest_vibration_at_Γ_without_the_longitudinal_shift_in_cm⁻¹": 733, "highest_vibration_at_Γ_with_the_longitudinal_shift_in_cm⁻¹": 733}, "notes_on_the_results": {"notes": ["Electronic permittivity ε∞, with the ions held: 5.60 along a, 5.77 along b and 5.04 along c, with a mean of 5.47. Well below the gap and above the vibrations, the mean gives a refractive index of 2.339, and the birefringence is 0.157.", "Born charges in e, as means over directions: Cu +2.07 (principal values +1.64, +2.17 and +2.39), Fe1 +3.95 (principal values +3.56, +3.69 and +4.59), Fe2 +3.41, O1 −2.52 (principal values −3.57, −2.39 and −1.59), O2 −2.19 (principal values −3.01, −1.88 and −1.69).", "Static permittivity, with the ions free and the cell held: 16.5 along a, 12.6 along b and 15.5 along c, with a mean of 14.9. Of the 9.39 that the ions add to the mean, 2.66 comes from the vibration at 289 cm⁻¹ (kinetic energy 66% O and 31% Fe), 1.63 from that at 320 cm⁻¹ (49% O, 29% Fe and 22% Cu) and 1.18 from that at 346 cm⁻¹ (53% Fe and 38% O). The lowest vibration that adds 0.1 or more is at 138 cm⁻¹ (69% Fe and 23% Cu), and adds 0.19. The polar vibrations' mean frequency, weighted by what each adds and taken over inverse squares, is 318 cm⁻¹.", "Optical vibrations at Γ, without the longitudinal shift, run from 113 to 733 cm⁻¹, and number 39. The lowest one's kinetic energy is 80% Cu and 15% Fe, and the highest one's 100% O. With the field that a long polar wave brings, the polar vibrations reach 729 cm⁻¹ at most, so the highest frequency is still the 733 of one that isn't polar."], "on_the_method": {"caveats": ["D3's coefficients change steeply with this crystal's size, which may have given it a false cell, energy, modulus or magnetic order."]}}, "run_times": {"this_calculation": ["Our DFT code, HSE06+D3 DFPT Γ-point phonons with their ground state (14 atoms, 3×3×3 k-mesh, spin-polarised): 24 min on 16 vCPUs (Intel Xeon).", "Our DFT code, HSE06 single point (14 atoms, 72 k-points, spin-polarised): 30 s on 16 vCPUs (Intel Xeon).", "Our DFT code, HSE06 DFPT permittivity and Born charges with their ground state (14 atoms, 72 k-points, spin-polarised): 3.1 h on 32 vCPUs (AMD EPYC).", "Together these used 105 vCPU-hours."]}}